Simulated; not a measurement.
{"formula": "Bi2OS2", "space_group": "P4/nmm", "property": "vacancy", "of": {"defect": "Bi vacancy", "site": ["Bi", "2c", 0.25, 0.25, 0.6331], "charge": 0}, "method": {"name": "r²SCAN+rVV10 supercell, relaxed in a fixed cell", "program": "dft", "known_error": "In 25 pure metals the vacancy's energy was 0.3 eV from the measured one on average and up to 1.1 eV off, and five vacancies other than O's in compounds with a gap were 0.2 to 1.1 eV too low; no alloy or metallic compound was checked, and of magnetic compounds only two oxides, whose O vacancies were 0.3 and 0.9 eV too high."}, "notes": ["It is in a supercell of 80 atoms that repeats every 11.2 Å.", "In the compound the chemical potential of Bi is at most its element's, and wherever it is lower, the vacancy costs less by as much.", "Only the neutral defect was calculated, though in a crystal with a gap a charged one may cost less.", "An element's sites are numbered in the order in which the structure lists them.", "The values leave out spin–orbit coupling.", "The remaining notes are on the crystal's structure and ground state.", "The ground state's two gaps alone don't show whether spin–orbit coupling has inverted the bands.", "Without spin–orbit coupling, the gap in r²SCAN+rVV10 of a compound of Pb, Bi or Po can be far wider than the real one, as it is in PbTe and Bi₂Te₃.", "With spin–orbit coupling a gap in r²SCAN+rVV10 is usually too narrow, unless the bands are inverted, so it needn't be nearer the real one than the gap without."], "values": {"formation_energy_with_its_atom_put_in_its_element_eV": 2.66, "the_same_with_no_atom_moved_eV": 4.12, "element_as": "rhombohedral Bi (space group R-3m)", "change_of_net_moment_muB": 1.0}, "structure": {"origin_choice": 2, "cell": {"a": 3.948, "c": 13.912}, "sites": [["Bi", "2c", 0.25, 0.25, 0.0898], ["Bi", "2c", 0.25, 0.25, 0.6331], ["O", "2a", 0.75, 0.25, 0], ["S", "2c", 0.25, 0.25, 0.3924], ["S", "2c", 0.25, 0.25, 0.813]], "relaxed_in": "r²SCAN+rVV10", "starting_structure": "a calculated one from the Materials Project"}, "ground_state": {"method": "r²SCAN+rVV10", "program": "dft", "energy_above_hull_meV_per_atom": 0, "magnetic_order": "none"}, "notes_on_the_results": {"notes": ["Of the sites that DFT relaxed, the cheapest is Bi2. In the unrelaxed cell, electrons or holes crowd the bands, for which our own rough estimate has taken 0.11 eV off. Without such corrections, relaxing gains 1.57 eV.", "Relaxing moves the nearest atoms: 5 S by between 1.04 Å inwards and 0.32 Å outwards. The distances that shorten by 0.4 Å or more, to under 3.6 Å, are 1 S–S from 3.99 to 1.98 Å and 2 S–S from 3.95 to 3.43 Å.", "The crystal's gap in r²SCAN+rVV10 is 1.08 eV, and the vacancy leaves 1.0 empty states about 0.2 eV above the valence band.", "A learned potential (PET-OMat) gave DFT its first guess. It also pushed the atoms around this vacancy to look for other minima, and the lowest that it reached in that way led DFT to the form that counts. Such a search can miss a still lower one. Two further starting structures for DFT, on one of the sites, had a new bond between two of the vacancy's anions. Those gave no clearly lower form. Also relaxed: Bi2 from its first guess, 0.95 eV higher (its largest move is Bi's 0.16 Å); Bi2 from a starting structure with bonded anions, 1.06 eV higher (its largest move is S's 0.99 Å and its shortest new contact is S–S at 2.09 Å). A further site was relaxed only with that potential, which puts Bi1 higher, though it can misrank them."]}, "run_times": {"this_property": ["The learned potential PET-OMat, relaxations of a supercell with a vacancy (79 atoms, 2 defect positions): 27 s on 16 vCPUs (Intel Xeon).", "r²SCAN+rVV10 relaxation in a fixed cell, 8 runs (4 k-points): from 48 s (80 atoms, 6 steps) to 2.6 min (79 atoms, spin-polarised, 10 steps) on 16 vCPUs (AMD EPYC), summing to 11 min.", "r²SCAN+rVV10 single point, 11 runs: from 34 s (80 atoms, 8 k-points) to 61 s (79 atoms, 4 k-points, spin-polarised) on 16 vCPUs (AMD EPYC), summing to 9.6 min.", "r²SCAN+rVV10 single point (10 atoms, 64 k-points): 7 s on 4 vCPUs (AMD EPYC).", "Together these used 5.6 vCPU-hours.", "Its runs, timed or not, include those on the perfect crystal, but not any shared ones behind its element's energy."]}}